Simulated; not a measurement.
{"formula": "RhGa2Sn", "space_group": "Cmcm", "property": "relaxed structure and formation energy", "method": {"name": "r²SCAN", "program": "dft", "known_error": "On alloys and other crystals with few anions or none in our tests, it missed measured formation enthalpies by 0.05 eV per atom and volumes by 1.5% on average. Its competing phases and elements may have used any of our builds. Put on one zero, their energies agreed within 0.13 meV per atom in nine of ten, but about one magnetic run in fifty ended in another state."}, "notes": ["A learned potential took the relaxation's first steps, and DFT finished it. No distortion of lower symmetry was looked for, except any that an order of spins or orbitals brings, so the crystal may be unstable against one.", "The values with spin–orbit coupling rest on a further run, with no atom moved. All the others leave it out.", "The hull is built from a list of measured and predicted phases of these elements, in the same method. Most of those were relaxed by a learned potential and then loosely by DFT, which in a few left the potential's cell as it was.", "In our tests the cohesive energies of 22 transition metals missed by 0.4 eV per atom on average, and a compound carries its elements' errors in proportion.", "The states at the Fermi level are averaged over about 0.1 eV.", "The formation energy is relative to fcc Rh, α-Ga and grey Sn.", "Our list of phases has no other structure of this formula, so none was compared.", "r²SCAN puts grey tin, the reference for Sn, about 0.1 eV per atom too far below white tin, the metal (against the real difference in Mehl et al., arXiv:2010.07168). So a metal's formation energy can be about 0.1 eV too high for each Sn atom, as our fit to measured intermetallics also finds, with a wide scatter. That changes its energy above the hull only where elemental Sn is a competing phase."], "structure": {"cell": {"a": 3.769, "b": 9.047, "c": 8.238}, "sites": [["Rh", "4c", 0, 0.2158, 0.25], ["Ga", "8f", 0, 0.3584, 0.5399], ["Sn", "4c", 0, 0.9275, 0.25]], "relaxed_in": "r²SCAN", "before_relaxation": {"source": "a calculated one from the Alexandria database", "space_group": "Cmcm", "cell": {"a": 3.794, "b": 9.181, "c": 8.31}, "sites": [["Rh", "4c", 0, 0.2158, 0.25], ["Ga", "8f", 0, 0.3595, 0.5404], ["Sn", "4c", 0, 0.9277, 0.25]]}}, "values": {"formation_energy_eV_per_atom": -0.33, "energy_above_hull_meV_per_atom": 103, "cohesive_energy_eV_per_atom": 3.93, "band_gap_eV": 0.0, "states_at_fermi_level_per_eV_per_atom": 0.29, "unenhanced_sommerfeld_coefficient_mJ_per_K2_per_mol_of_atoms": 0.68, "density_g_per_cm3": 8.54, "volume_Å3_per_atom": 17.56, "magnetic_order": "none", "formation_energy_with_spin_orbit_eV_per_atom": -0.327, "band_gap_with_spin_orbit_eV": 0.0, "states_at_fermi_level_with_spin_orbit_per_eV_per_atom": 0.29, "dimensions_of_bonding": 3, "is_polar": false, "nearest_neighbours_Å": {"Rh–Sn": 2.61, "Ga–Ga": 2.64}, "neighbours": {"Rh": "3 Sn (1 at 2.61 and 2 at 2.69 Å) and 6 Ga (4 at 2.65 and 2 at 2.71 Å)", "Ga": "3 Ga (1 at 2.64 and 2 at 2.80 Å), 3 Rh (2 at 2.65 and 1 at 2.71 Å) and 5 Sn (3 at 3.11 and 2 at 3.21 Å)", "Sn": "3 Rh (1 at 2.61 and 2 at 2.69 Å) and 10 Ga (6 at 3.11 and 4 at 3.21 Å)"}, "shortest_distances_of_other_pairs_Å": {"Rh–Rh": 3.77, "Sn–Sn": 3.77}, "lowest_mixture_of_other_formulas": [{"formula": "RhGa2", "space_group": "Pnma", "share_of_atoms": 0.75, "formation_energy_eV_per_atom": -0.578, "structure_is_from": "OQMD"}, {"formula": "Sn", "share_of_atoms": 0.25}], "energy_above_that_mixture_meV_per_atom": 103}, "notes_on_the_results": {"notes": ["No moments survive from a start with parallel spins."]}, "run_times": {"relaxation_and_ground_state": ["The learned potential PET-MAD, first guess at the structure, which DFT may not use (8 atoms): 9 s on 4 vCPUs (AMD EPYC).", "r²SCAN single point, 4 runs (8 atoms): from 12 s (80 k-points, spin-polarised) to 28 s (640 k-points) on 4 vCPUs (AMD EPYC), summing to 77 s.", "r²SCAN relaxation, 2 runs (8 atoms): 11 s (640 k-points, 4 steps) and 12 s (240 k-points, 8 steps) on 16 vCPUs (AMD EPYC).", "r²SCAN single point with band energies (8 atoms, 384 k-points, bands at 270 k-points): 12 s on 16 vCPUs (AMD EPYC).", "r²SCAN single point with density of states (8 atoms, 144 k-points, 1,152-point k-mesh for the density of states): 14 s on 4 vCPUs (AMD EPYC).", "r²SCAN+SOC single point with density of states (8 atoms, 144 k-points, 1,152-point k-mesh for the density of states): 21 s on 16 vCPUs (AMD EPYC).", "Together these used 22 vCPU-minutes."]}}